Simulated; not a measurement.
{"formula": "Ca2ScOsO6", "space_group": "P2_1/c", "property": "magnetic ground state among collinear orders", "method": {"name": "r²SCAN", "program": "dft", "known_error": "On insulators without a U in our tests, it told rightly whether a magnet has a net moment or is an antiferromagnet in 124 of 135, missed measured ordered moments by 0.4 μB on average, and gave an order to 9 of 22 that really have none. Its competing phases and elements may have used one too. Put on one zero, their energies agreed within 0.13 meV per atom in nine of ten, but about one magnetic run in fifty ended in another state."}, "notes": ["The moments are spins alone, and a site's is that within a sphere whose radius is about 0.4 of its atom's shortest bond. That holds only a third to three quarters of a 4d or 5d ion's spin.", "A label such as O1 counts that element's sites, in the structure's order.", "The values with spin–orbit coupling rest on a further run, with no atom moved and the spins started along c. All the others leave it out.", "With spin–orbit coupling a gap in r²SCAN is usually too narrow, so it needn't be nearer the real one than the gap without.", "The magnetic orders were compared without spin–orbit coupling, which is strong on Os, and can change which is lowest."], "caution": "Some of these results are doubtful; see the notes after them.", "values": {"magnetic_order": "antiferromagnetic", "kind_of_order_is_decided_in_this_method": true, "net_moment_μB_per_formula_unit": 0.0, "site_moments_μB": {"Os": [1.35, -1.35], "O1": [0.1, -0.1], "O2": [0.11, -0.11], "O3": [0.11, -0.11]}, "with_spin_orbit": {"sizes_of_spin_moments_μB": {"Os": 1.3}}, "without_it_on_the_same_k_points": {"sizes_of_spin_moments_μB": {"Os": 1.35}}, "list_of_orders": [{"order": "the ground state's order (spins opposed in none of the Os–Os pairs at 5.45 Å, all at 5.52 Å and none at 5.62 Å)", "energy_meV_per_magnetic_atom": -50}, {"order": "spins opposed in all of the Os–Os pairs at 5.45 Å, half at 5.52 Å and all at 5.62 Å", "energy_meV_per_magnetic_atom": -48}, {"order": "spins opposed in none of the Os–Os pairs at 5.45 Å, half at 5.52 Å and all at 5.62 Å", "energy_meV_per_magnetic_atom": -43}, {"order": "spins opposed in all of the Os–Os pairs at 5.45 Å, half at 5.52 Å and none at 5.62 Å", "energy_meV_per_magnetic_atom": -40}, {"order": "parallel spins", "energy_meV_per_magnetic_atom": 0}]}, "structure": {"cell": {"a": 5.449, "b": 5.615, "c": 9.495, "beta": 124.85}, "sites": [["Ca", "4e", 0.2627, 0.0529, 0.7497], ["Sc", "2a", 0, 0, 0], ["Os", "2d", 0.5, 0, 0.5], ["O", "4e", 0.1652, 0.0299, 0.2581], ["O", "4e", 0.2573, 0.6963, 0.0476], ["O", "4e", 0.3579, 0.2118, 0.0501]], "relaxed_in": "r²SCAN", "starting_structure": "a calculated one from the Materials Project"}, "ground_state": {"method": "r²SCAN", "program": "dft", "energy_above_hull_meV_per_atom": 0}, "notes_on_the_results": {"notes": ["By their coarse meshes of k-points, the list's energies can be several meV off.", "Spins are parallel out to 5.45 Å, and opposed in all of the Os–Os pairs at 5.52 Å and in none at 5.62 Å. The spins form alternating (001) layers, 3.9 Å apart.", "This is the lowest state found from nine collinear starts. The list's distances and energies, per Os, are from rougher runs with fewer k-points, on the structure relaxed from parallel spins. With the two compared states relaxed and with the full k-points, this state lies 50 meV per Os below parallel spins. The list leaves out further states, from −33 up.", "Without a U, the gap in r²SCAN of a compound with moments on an open d shell can be several times too narrow."]}}